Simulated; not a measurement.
{"formula": "TiNi3", "space_group": "P6_3/mmc", "property": "relaxed structure and ground state", "method": {"name": "LDA", "program": "dft", "in_general": "The crystal is relaxed with density functional theory in a plane-wave PAW code, using LDA, the local density approximation, with spin. DFT starts from a learned potential's guess (PET-MAD or PET-OMat) where that lies near the starting structure, and from the starting structure too where the guess goes far. A few collinear magnetic orders are tried wherever a moment survives, and the relaxation keeps the starting symmetry unless such an order lowers it. All this is at 0 K, for perfectly ordered crystals, without zero-point energy, spin–orbit coupling, a Hubbard U or long-range dispersion forces.", "caveats": ["Its PAW files were made for PBE, and in tests two programs' LDA formation energies typically differed by 0.01 eV per atom, and by 0.02 in oxides."]}, "values": {"volume_Å3_per_atom": 10.9, "density_g_per_cm3": 8.53, "formation_energy_eV_per_atom": -0.541, "band_gap_eV": 0.0, "magnetic_order": "none"}, "structure": {"cell": {"a": 4.977, "c": 8.126}, "sites": [["Ti", "2a", 0, 0, 0], ["Ti", "2c", "1/3", "2/3", 0.25], ["Ni", "6g", 0.5, 0, 0], ["Ni", "6h", 0.8281, 0.6562, 0.25]], "relaxed_in": "LDA", "starting_structure": "a measured one from the Crystallography Open Database", "before_relaxation": {"space_group": "P6_3/mmc", "cell": {"a": 5.096, "c": 8.304}, "sites": [["Ti", "2a", 0, 0, 0], ["Ti", "2c", "1/3", "2/3", 0.25], ["Ni", "6g", 0.5, 0, 0], ["Ni", "6h", 0.8334, 0.6668, 0.25]]}}, "measured": ["Measured at an unlisted temperature: a = 5.096 Å and c = 8.304 Å (Zeitschrift für Kristallographie 101, 78, 1939; COD 1010452). Cells that old were often given in kX units, and so may be 0.2% too short. The relaxed volume is 6.7% smaller. In the measured cell, the relaxed fractional coordinates put every atom within 0.05 Å of its measured place."], "notes_on_the_results": {"notes": ["Relaxed TiNi₃: space group P6_3/mmc, 16 atoms in the primitive cell, 10.90 Å³ per atom, 8.53 g/cm³", "Neighbours: Ti1 has 12 Ni (6 at 2.49 and 6 at 2.51 Å) [cuboctahedron]. Ti2 has 12 Ni at 2.49 Å [anticuboctahedron]. Ni1 has 8 Ni (4 at 2.48 and 4 at 2.49 Å) and 4 Ti at 2.49 Å [cuboctahedron]. Ni2 has 8 Ni (2 at 2.41, 4 at 2.48 and 2 at 2.57 Å) and 4 Ti (2 at 2.49 and 2 at 2.51 Å) [anticuboctahedron]. The shortest Ti–Ti distance is 3.52 Å.", "Formation energy: −0.541 eV per atom, from ω-Ti (space group P6/mmm; LDA puts this form 24 meV per atom lower than hcp Ti) and ferromagnetic fcc Ni (space group Fm-3m).", "Magnetism: no moments. No lower state came from starting with parallel spins.", "Band gap (LDA): none, as the valence and conduction bands overlap, by at least 0.65 eV. The density of states at the Fermi level, averaged over about 0.1 eV, is 0.19 per eV per atom."]}, "run_times": {"this_calculation": ["LDA single point, 5 runs (16 atoms): from 9 s (245 k-points, light settings) to 22 s (600 k-points) on 4 vCPUs (Intel Xeon), summing to 77 s.", "LDA relaxation (16 atoms, 320 k-points, 6 steps): 8 s on 16 vCPUs (AMD EPYC).", "LDA single point with band energies, 2 runs (16 atoms, 320 k-points): 13 s (bands at 125 k-points) and 22 s (bands at 358 k-points) on 16 vCPUs (Intel Xeon).", "LDA single point with band energies, 2 runs (16 atoms, 320 k-points): 10 s (bands at 14 k-points) and 12 s (bands at 6 k-points) on 4 vCPUs (Intel Xeon).", "Together these used 18 vCPU-minutes."]}}